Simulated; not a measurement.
{"formula": "Rb2MoF6", "space_group": "P-3m1", "property": "refractive index and optical absorption", "method": {"name": "r²SCAN+U by independent particles, moved to HSE06's gap, without excitons, local fields, phonons or spin–orbit coupling", "program": "dft", "known_error": "We have no test on magnets, and in our tests on 54 other crystals with direct gaps over 1.2 eV, it missed the refractive index measured below the gap by 3% on average."}, "notes": ["In a magnet one shift for all transitions is crude, and those within an ion's own shell, which colour many such crystals, are missing.", "The onsets share the error of HSE06's gap. In our one test on a magnet of a 4d or 5d metal HSE06's gap was about 2 eV wider than the measured one, and in 44 magnetic insulators of 3d metals it missed by 0.7 eV on average.", "The remaining notes are on the crystal's structure and ground state.", "The gap in r²SCAN+U may be too narrow, but a U on Mo or W can also open a gap in a crystal that is really a metal.", "r²SCAN+U can choose the wrong magnetic order, or give one to a crystal that really has none."], "caution": "The crystal's structure or ground state is in some doubt; see the notes after the results.", "structure": {"cell": {"a": 5.993, "c": 4.808}, "sites": [["Rb", "2d", "1/3", "2/3", 0.2972], ["Mo", "1a", 0, 0, 0], ["F", "6i", 0.1569, 0.8431, 0.7704]], "relaxed_in": "r²SCAN+U (U = 2.7 eV on Mo)", "starting_structure": "a calculated one, made by putting other elements into a structure from the Materials Project or the Crystallography Open Database and relaxing it with the learned potential PET-OMat"}, "values": {"refractive_index_at_long_wavelengths": 1.56, "electronic_permittivity": 2.43, "refractive_index_at_589_nm": 1.58, "refractive_index_at_589_nm_by_polarisation": {"across c": 1.59, "along c": 1.56}, "birefringence_at_long_wavelengths": 0.023, "birefringence_at_589_nm": 0.029, "abbe_number": null, "onset_of_direct_absorption_at_1_per_μm_eV": 5.41, "onset_above_band_gap_eV": 3.23, "onset_of_direct_absorption_at_10_per_μm_eV": 5.53, "direct_absorption_at_589_nm_per_μm": 0, "efficiency_of_an_ideal_solar_cell_0.5_μm_thick_by_direct_absorption_percent": 1.4}, "ground_state": {"method": "r²SCAN+U", "program": "dft", "energy_above_hull_meV_per_atom": 0, "magnetic_order": "ferromagnetic", "kind_of_order_is_decided_in_this_method": false}, "notes_on_the_results": {"notes": ["Every transition is moved up by 0.32 eV, which makes the least direct gap 2.23 eV, as in HSE06. The band gap in HSE06 is 2.17 eV, and without phonons nothing is absorbed between the two.", "The transition across r²SCAN+U's least direct gap, at M, is forbidden or nearly so: its Kane energy 2|p|²/m is under 0.01 eV. No transition at that point up to 3.0 eV higher has a mean Kane energy of 1 eV.", "Direct absorption that is under 1 per μm, but can still matter in a thick piece, begins at the least direct gap of 2.23 eV.", "The polarisations' onsets lie close together: their spread, from where one reaches 1 per μm to where all do, is 0.03 eV.", "Up to 9 eV, the mean ε₂, smoothed by 0.1 eV, has peaks of 1.1 at 5.9 eV, 1.0 at 6.9 eV and 1.6 at 8.0 eV.", "The mean index rises by 0.0001 from 656 to 486 nm, for an Abbe number of 4240.1, which doesn't count, since the crystal absorbs at or near those wavelengths.", "Sunlight (AM1.5G) offers 11.1 mA/cm² above the band gap of 2.17 eV, of which a film 500 nm thick on a mirror, with no reflection at its front, absorbs 0.9 by direct transitions. With only the radiative loss of a perfect absorber with that gap, a film's efficiency would be 1.4%.", "The remaining notes are on the crystal's structure and ground state.", "The magnetic order is undecided, since the lowest states are too close to rank with confidence.", "The gap depends on the order: in r²SCAN+U and on the same k-points, another state, with opposed spins and no net moment, has a gap that is 0.14 eV wider."]}, "run_times": {"this_property": ["HSE06 single point with band energies, 2 runs (9 atoms, 60 k-points, bands at 3 k-points, spin-polarised): 12 to 27 s each on 16 vCPUs (AMD EPYC).", "PBEsol+U single point, 2 runs (9 atoms, 18 k-points, spin-polarised): 4 to 5 s each on 4 vCPUs (Intel Xeon 6975P-C).", "PBEsol+U search for the lowest filling of the orbitals (9 atoms, 18 k-points, spin-polarised, light settings): 18 s on 4 vCPUs (Intel Xeon Platinum 8488C).", "r²SCAN+U single point with independent-particle optics (9 atoms, 384 k-points, 74 bands, k·p interpolation between the k-points, spin-polarised): 1.9 min on 4 vCPUs (Intel Xeon).", "r²SCAN+U single point with independent-particle optics (9 atoms, 384 k-points, 1 k-point for the optics, 20 empty bands, spin-polarised): 61 s on 4 vCPUs (Intel Xeon).", "Together these used 24 vCPU-minutes."]}}